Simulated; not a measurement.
{"formula": "BaMg3Zn2", "space_group": "C2/m", "property": "optical response and colour of a metal", "method": {"name": "r²SCAN", "program": "dft", "known_error": "In our tests on 21 metals, its reflectance near 633 nm missed the measured one by 4 percentage points in the median, but by 19 to 28 in copper, TiN and AuAl₂, and in an earlier test by 38 in VN."}, "notes": ["The spectrum is that of independent particles, without local fields or spin–orbit coupling. The free electrons' damping isn't calculated, but taken as 0.1 eV. The transitions between bands are smeared by 0.1 eV, and their lifetimes, which would smooth peaks and dips, are left out.", "A reflectance is a flat surface's at normal incidence, and the colour is that of its mirror reflection in daylight. They and ε are means over polarisations. The film is free-standing and has that mean ε, and the sunlight is AM1.5G. The sphere is far smaller than the wavelength, and a value for a range is a mean over photon energy. The dip is the lowest clear local minimum from 390 to 750 nm, and its place is only rough.", "The lowest plasmon is taken as the first energy at which ε₁ rises through zero with an ε₂ under 2, or under 5 if that zero is sharp. The strongest peak of energy loss can lie far higher. Over 8 eV ε₁ often grazes zero, so the plasmon can be many eV wide, and another zero could have counted. Its energy hasn't been tested against measurement."], "structure": {"cell": {"a": 17.139, "b": 4.607, "c": 8.593, "beta": 114.55}, "sites": [["Ba", "4i", 0.1544, 0, 0.0683], ["Mg", "4i", 0.0367, 0, 0.3595], ["Mg", "4i", 0.3197, 0, 0.5607], ["Mg", "4i", 0.4098, 0, 0.33], ["Zn", "4i", 0.184, 0, 0.6617], ["Zn", "4i", 0.4831, 0, 0.8426]], "relaxed_in": "r²SCAN", "starting_structure": "a calculated one from the Alexandria database"}, "values": {"unscreened_plasma_energy_of_free_electrons_eV": 4.12, "least_unscreened_plasma_energy_over_polarisations_eV": 2.73, "polarisation_of_plasmon_and_onset": "in the direction in which the crystal conducts best", "lowest_plasmon_eV": 9.89, "interband_onset_eV": null, "reflectance_percent": {"450 nm": 66, "550 nm": 66, "633 nm": 66, "650 nm": 66}, "permittivity_at_633_nm": {"ε1": -11, "ε2": 17}, "dip_in_reflectance": {"wavelength_nm": 500, "reflectance_percent": 64}, "interband_ε2": {"0.5 eV": 92, "0.75 eV": 53, "1 eV": 35, "1.25 eV": 22, "1.5 eV": 20, "2 eV": 16, "3 eV": 7.4, "5 eV": 2.3}, "plasmonic_quality_−ε1/ε2_at_633_nm": 0.65, "colour_CIELAB": {"L*": 85, "a*": 1, "b*": 0, "C*": 1}, "sunlight_absorbed_by_an_opaque_piece_percent": 29, "daylight_through_a_10_nm_film_percent": 28, "width_of_hyperbolic_range_eV": 0.0, "absorption_of_a_small_sphere_in_water_um2_per_um3": {"400 to 700 nm": 19, "700 to 1350 nm": 4.6}, "mean_interband_ε2_from_800_to_2500_nm": 40}, "ground_state": {"method": "r²SCAN", "program": "dft", "energy_above_hull_meV_per_atom": 17, "magnetic_order": "none"}, "notes_on_the_results": {"notes": ["The free electrons' plasma energy is 4.12 eV (5.0 along b, 4.3 at 4° from a and 2.7 nearly perpendicular to the ab plane). The plasmon is given for light polarised in the direction in which the crystal conducts best. With the transitions between bands, the lowest plasmon lies at 9.89 eV, where that polarisation's ε₁ rises through zero and ε₂, with the free electrons' part, is 0.40.", "For light polarised in the direction in which the crystal conducts best, the ε₂ of the transitions between bands is already over 1 at 0.3 eV, the lowest energy that is looked at, so no onset is given. A clear window, in which it stays under 1 just above the plasmon, is looked for only where the plasmon lies under 5 eV.", "The absorption of a small sphere of it in water has no strong, clear peak between 0.5 and 5 eV, but rises to 221 μm² per μm³ by 5 eV. The sphere's plasmon needs ε₁ near −3.5 and a small ε₂."]}, "run_times": {"this_property": ["r²SCAN single point with independent-particle optics (12 atoms, 200 k-points, 100-point k-mesh for the optics, 161 bands, k·p interpolation between the k-points): 56 s on 16 vCPUs (AMD EPYC)."]}}